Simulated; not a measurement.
{"formula": "HgInSI", "space_group": "P3m1", "property": "one free layer's structure and bands, and the energy to peel it off the crystal", "method": {"name": "r²SCAN+rVV10, with HSE06 for the gap that is marked so", "program": "dft", "known_error": "In our tests its exfoliation energies lay within the wide scatter of measurements for three crystals and 35% under the one measurement for a fourth, the gaps of 11 monolayers were on average a fifth narrower than tunnelling spectra give on a substrate (which itself narrows them), and the ionisation energies of three dichalcogenides were within 0.15 eV of the usual values on a substrate, so that with the narrow gaps their affinities came out 0.4 to 0.6 eV too large, while wide-gap BN's ionisation energy was 1.5 eV too small. Those tests were all without HSE06."}, "notes": ["The layer is polar, so its ionisation energies and affinities are for its lower face and then its upper one, by the heights in its structure.", "The layer's other figures leave out spin–orbit coupling.", "The shortest contact between the crystal's layers is S–I.", "The layer was relaxed with about 14 Å of vacuum between its images, keeping its symmetry, and wasn't tested for distortions or unstable vibrations. Its cell is converged to about 0.3% by its stress, with any steps made between relaxations in fixed cells.", "The space group and the ground state are the bulk crystal's, as are the sizes of the errors in the later notes, though their warnings about the method hold for the layer too.", "The remaining notes are on the crystal's structure and ground state.", "Without spin–orbit coupling, a narrow gap in r²SCAN+rVV10 of a compound of Sb, Te, Hg or Tl can be too wide as well as too narrow.", "With spin–orbit coupling a gap in r²SCAN+rVV10 is usually too narrow, so it needn't be nearer the real one than the gap without."], "caution": "Some of these results are doubtful; see the notes after them.", "structure": {"free_layer": {"layer_group_in_its_standard_setting": "p3m1", "cell": {"a": 3.998, "b": 3.998, "gamma": 120.0}, "columns": ["element", "x", "y", "height_Å"], "atoms": [["Hg", 0.0, 0.0, -0.942], ["In", 0.0, 0.0, 1.712], ["S", 0.6667, 0.3333, 2.802], ["I", 0.3333, 0.6667, -2.802]], "relaxed_in": "r²SCAN+rVV10"}, "bulk_crystal": {"cell": {"a": 4.007, "c": 8.823}, "sites": [["Hg", "1a", 0, 0, 0], ["In", "1a", 0, 0, 0.3009], ["S", "1b", "1/3", "2/3", 0.4233], ["I", "1c", "2/3", "1/3", 0.7892]], "relaxed_in": "r²SCAN+rVV10", "starting_structure": "a calculated one from the Alexandria database"}}, "values": {"exfoliation_energy_meV_per_Å2": 14.7, "exfoliation_energy_meV_per_atom": 51, "exfoliation_energy_from_a_better_stacking_meV_per_Å2": 15.0, "layer_band_gap_eV": 1.47, "layer_gap_is_direct": true, "layer_valence_top_at": "Γ", "layer_conduction_bottom_at": "Γ", "layer_band_gap_hse06_eV": 1.99, "layer_band_gap_with_spin_orbit_eV": 1.18, "layer_ionisation_energy_eV": [6.06, 6.03], "layer_electron_affinity_eV": [4.58, 4.55], "layer_step_in_vacuum_level_eV": 0.03, "layer_magnetic_order": "none", "layer_thickness_between_outermost_nuclei_Å": 5.6, "layer_strain_when_freed_percent": -0.2, "layer_spacing_in_the_crystal_Å": 8.82, "shortest_contact_between_layers_Å": 3.97}, "ground_state": {"method": "r²SCAN+rVV10", "program": "dft", "energy_above_hull_meV_per_atom": 52, "magnetic_order": "none"}, "notes_on_the_results": {"notes": ["By an estimate from runs of rigid layers, the crystal would gain 0.4 meV/Å² by sliding its layers to another stacking.", "Where the edges lie is less sure than the gap, since other valleys may come close.", "In HSE06, by the DFT code, at the same positions and without spin–orbit coupling or a dipole correction, the layer's gap is 1.99 eV, direct or nearly so. The crystal's gap in HSE06 is 1.53 eV.", "In the DFT code's r²SCAN+rVV10, with no dipole correction, the layer's gap is 1.18 eV with spin–orbit coupling and 1.47 eV without."]}, "run_times": {"this_property": ["r²SCAN+rVV10 single point, 7 runs (4 atoms): from 6 s to 11 s (both of those: 108 k-points) on 4 vCPUs (Intel Xeon), summing to 56 s.", "r²SCAN+rVV10 relaxation in a fixed cell, 3 runs (4 atoms, 36 k-points, cell with vacuum): from 9 s (4 steps) to 16 s (5 steps) on 4 vCPUs (Intel Xeon), summing to 39 s.", "r²SCAN+rVV10 single point with band energies, 4 runs (4 atoms, 36 k-points, cell with vacuum): from 12 s (bands at 13 k-points) to 23 s (bands at 55 k-points) on 4 vCPUs (Intel Xeon), summing to 70 s.", "HSE06 single point (4 atoms, 98 k-points, cell with vacuum): 20 s on 16 vCPUs (Intel Xeon).", "HSE06 single point with band energies (4 atoms, 144 k-points, bands at 1 k-point): 10 s on 16 vCPUs (AMD EPYC).", "r²SCAN+rVV10+SOC single point with band energies (4 atoms, 25 k-points, bands at 7 k-points, cell with vacuum): 19 s on 4 vCPUs (Intel Xeon).", "r²SCAN+rVV10+SOC single point with band energies (4 atoms, 25 k-points, with a search for the band edges over many further k-points, cell with vacuum): 7 s on 16 vCPUs (Intel Xeon).", "Together these used 22 vCPU-minutes."]}}